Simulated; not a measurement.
{"series": "Zr(CH3)2Cp2* → Zr(CH3)Cp2* + CH3* (Cp is cyclopentadienyl, C5H5), on the clean faces of conductors", "what_changes": "the face", "about": "These values are gathered from the members' own records, and the series may have further members that aren't given here. A pair of members is compared in the methods that have both. The methods disagree on it if two put it in opposite orders, each by more than any stated margin, and it's otherwise too close to tell if one is within that margin. Signs are counted likewise. A percentage is null where the mean size is within the margin. Agreement between methods doesn't show that they're right.", "quantities": [{"quantity": "the reaction's energy, in eV", "methods_and_checks": ["Plane-wave PAW DFT. rev-vdW-DF2 made the structures and vibrations, from starts that learned potentials proposed, and r²SCAN+rVV10, optB88-vdW and RPBE are single points on those structures. optB88-vdW is close kin to rev-vdW-DF2, so their agreement shows little, and RPBE has no dispersion, so it binds large fragments too weakly. A star marks what is adsorbed. Each fragment is alone in its cell on a clean face, where a film that grows is crowded and rough. Energies are electronic, with no zero-point energy unless they say so. Against 9 binding energies of H, O and small molecules on Ru, Rh and Ir, derived from measurements, the mean absolute error was 0.33 eV (29% of the mean size) in rev-vdW-DF2, 0.49 (43%) in r²SCAN+rVV10, 0.33 (29%) in optB88-vdW and 0.29 (25%) in RPBE. In rev-vdW-DF2, all of them were too strong. RPBE's error is mostly that of NH₃ and two alkanes, which it binds too weakly or not at all. In rev-vdW-DF2, 7 differences between them of over 0.2 eV (0.61 on average) were 25% off, and 100% had the right sign. So rev-vdW-DF2 missed our pass mark (0.2 eV and 25%, with differences under 50% off and 85% right in sign). Trends between faces are barely tested. No measured case had a halogen, a precursor or a large ligand, or was on Mo or a compound. In all 26 whole reactions that were checked against tabulated enthalpies (of metal halides, carbonyls and RuO₄), all four methods put the way from the gaseous precursor to the film too far uphill, by a mean 1.6 to 1.9 eV a molecule (47% to 57% of the mean size). Their spread doesn't show this error, and how it's shared among the steps is unknown."], "members": [{"member": "D0₂₃-ZrAl₃(110)", "note": "Zr(CH3)2Cp2* is taken as it lands from the gas, with no full bond from its Zr to the slab. A form with one may be much lower, and may be the one in which it lands on another face.", "rev-vdW-DF2": -0.8, "r²SCAN+rVV10": -0.68, "optB88-vdW": -0.77, "RPBE": -0.49}, {"member": "ZrSi₂(021)", "note": "Zr(CH3)2Cp2* is taken as it lands from the gas, with no full bond from its Zr to the slab. A form with one may be much lower, and may be the one in which it lands on another face.", "rev-vdW-DF2": -1.23, "r²SCAN+rVV10": -1.3, "optB88-vdW": -1.11, "RPBE": -0.58}], "agreement": {"margin": 0.05, "all methods but RPBE": {"on_each_member's_sign": {"agree": 2, "disagree": 0}, "on_each_pair's_order": {"agree": 1, "disagree": 0}}, "all methods": {"on_each_member's_sign": {"agree": 2, "disagree": 0}, "on_each_pair's_order": {"agree": 1, "disagree": 0}}, "r²SCAN+rVV10 against rev-vdW-DF2": {"on_each_member's_sign": {"agree": 2, "disagree": 0}, "on_each_pair's_order": {"agree": 1, "disagree": 0}, "mean_difference": 0.025, "mean_absolute_difference_as_percent_of_the_mean_size": 9.4, "mean_absolute_difference_in_changes_between_members_as_percent_of_their_mean_size": 44.2}, "optB88-vdW against rev-vdW-DF2": {"on_each_member's_sign": {"agree": 2, "disagree": 0}, "on_each_pair's_order": {"agree": 1, "disagree": 0}, "mean_difference": 0.075, "mean_absolute_difference_as_percent_of_the_mean_size": 7.4, "mean_absolute_difference_in_changes_between_members_as_percent_of_their_mean_size": 20.9}, "RPBE against rev-vdW-DF2": {"on_each_member's_sign": {"agree": 2, "disagree": 0}, "on_each_pair's_order": {"agree": 1, "disagree": 0}, "mean_difference": 0.48, "mean_absolute_difference_as_percent_of_the_mean_size": 47.3, "mean_absolute_difference_in_changes_between_members_as_percent_of_their_mean_size": 79.1}}}, {"quantity": "the barrier, as the rise from the reactants to the highest of them, the top and the products, in eV", "methods_and_checks": ["Plane-wave PAW DFT. rev-vdW-DF2 made the structures and vibrations, from starts that learned potentials proposed, and r²SCAN+rVV10, optB88-vdW and RPBE are single points on those structures. optB88-vdW is close kin to rev-vdW-DF2, so their agreement shows little, and RPBE has no dispersion, so it binds large fragments too weakly. A star marks what is adsorbed. Each fragment is alone in its cell on a clean face, where a film that grows is crowded and rough. Energies are electronic, with no zero-point energy unless they say so. Against 15 barriers of small molecules on Ru, Rh, Ir and NiAl, derived from measurements (three are those of functionals that match molecular beams, one of them RPBE), the mean absolute error was 0.41 eV (46% of the mean size) in rev-vdW-DF2, 0.50 (55%) in r²SCAN+rVV10, 0.35 (39%) in optB88-vdW and 0.16 (18%) in RPBE. On average rev-vdW-DF2 put the 7 from the gas 0.56 eV (77%) too low, the 5 splittings on the surface 0.29 eV (31%) too low and the 3 recombinations 0.28 eV (22%) too high. In rev-vdW-DF2, 29 differences between them of over 0.2 eV (0.87 on average) were 58% off, and 86% had the right sign. So rev-vdW-DF2 missed our pass mark (0.2 eV and 25%, with differences under 50% off and 85% right in sign). RPBE met it. Trends between faces are barely tested. No measured case had a halogen, a precursor or a large ligand, or was on Mo or a silicide. In all 26 whole reactions that were checked against tabulated enthalpies (of metal halides, carbonyls and RuO₄), all four methods put the way from the gaseous precursor to the film too far uphill, by a mean 1.6 to 1.9 eV a molecule (47% to 57% of the mean size). Their spread doesn't show this error, and how it's shared among the steps is unknown."], "members": [{"member": "D0₂₃-ZrAl₃(110)", "note": "Zr(CH3)2Cp2* is taken as it lands from the gas, with no full bond from its Zr to the slab. A form with one may be much lower, and may be the one in which it lands on another face. ", "rev-vdW-DF2": 0.63, "r²SCAN+rVV10": 0.6, "optB88-vdW": 0.6, "RPBE": 0.52}, {"member": "ZrSi₂(021)", "note": "The saddle's mode hardly changes the reacting Zr–C distance, so it's mainly another motion, such as a turn, a slide or an approach to the slab. Zr(CH3)2Cp2* is taken as it lands from the gas, with no full bond from its Zr to the slab. A form with one may be much lower, and may be the one in which it lands on another face.", "rev-vdW-DF2": 0.62, "r²SCAN+rVV10": 0.54, "optB88-vdW": 0.64, "RPBE": 0.6}], "agreement": {"margin": 0.05, "all methods but RPBE": {"on_each_member's_sign": {"agree": 2, "disagree": 0}, "on_each_pair's_order": {"agree": 0, "disagree": 0, "too_close_to_tell": 1}}, "all methods": {"on_each_member's_sign": {"agree": 2, "disagree": 0}, "on_each_pair's_order": {"agree": 0, "disagree": 1}}, "r²SCAN+rVV10 against rev-vdW-DF2": {"on_each_member's_sign": {"agree": 2, "disagree": 0}, "on_each_pair's_order": {"agree": 0, "disagree": 0, "too_close_to_tell": 1}, "mean_difference": -0.055, "mean_absolute_difference_as_percent_of_the_mean_size": 8.8, "mean_absolute_difference_in_changes_between_members_as_percent_of_their_mean_size": null}, "optB88-vdW against rev-vdW-DF2": {"on_each_member's_sign": {"agree": 2, "disagree": 0}, "on_each_pair's_order": {"agree": 0, "disagree": 0, "too_close_to_tell": 1}, "mean_difference": -0.005, "mean_absolute_difference_as_percent_of_the_mean_size": 4.0, "mean_absolute_difference_in_changes_between_members_as_percent_of_their_mean_size": null}, "RPBE against rev-vdW-DF2": {"on_each_member's_sign": {"agree": 2, "disagree": 0}, "on_each_pair's_order": {"agree": 0, "disagree": 0, "too_close_to_tell": 1}, "mean_difference": -0.065, "mean_absolute_difference_as_percent_of_the_mean_size": 10.4, "mean_absolute_difference_in_changes_between_members_as_percent_of_their_mean_size": null}}}]}